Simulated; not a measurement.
{"formula": "HfO2", "space_group": "Pca2_1", "property": "a dopant's or impurity's charge states, levels and formation energy", "of": {"defect": "interstitial Ru"}, "series": ["Guests between the atoms in HfO2 (Pca2_1)", "Ru between the atoms in different crystals"], "results": {"r²SCAN": {"method": {"name": "r²SCAN supercell at one k-point, searched from several starting structures in PBEsol, corrected for its size, and set against HSE06's band edges, with the energies of the states that are stable or nearly so from a larger supercell of 192 atoms", "program": "VASP 6.6.1 for the supercells and the alignment of the band edges, and our DFT code for the host's permittivities, gap in HSE06 and competing phases, with our own scripts for the search, the relaxations and the size correction", "known_error": "As it's run here, against 10 measured levels of interstitials (all in Si or Ge), this method was 0.08 eV off on average, or 7% of the gap (18% at worst), where guessing mid-gap is 27% off. Any that it didn't find in the gap (2) count as at its edge. That passed our mark. As it's run here, against 33 measured levels of 4d and 5d metals on a site (21 in Si or Ge), this method was 0.18 eV off on average, or 14% of the gap (35% at worst), and mostly too high, where guessing mid-gap is 26% off. Any that it didn't find in the gap (5) count as at its edge. That passed our mark. The tests of the method as it's run here weren't blind: the calculation, and our rules for which values count, were refined after results on those cases had been seen, though nothing was fitted to them. Formation energies were checked only for 8 interstitial 3d metals in Si, and were 0.43 eV (16%) from measured ones on average, and mostly too low.", "formation_energies": "They are VASP's, all raised by 0.15 eV, which is our DFT code's difference from it on single points at a charge of +2, each with its own elements. That is because VASP's PAW files here are lighter. At a charge of 0 the shifted energy still lies about 0.13 eV above our DFT code's."}, "values": {"host_band_gap_in_HSE06_eV": 6.08, "stable_charges": [5, 4, 3, 2, 0, -2], "further_charges_may_be_stable": true, "transition_levels": [{"charges": "+5/+4", "above_valence_band_eV": 0.56, "below_conduction_band_eV": 5.53}, {"charges": "+4/+3", "above_valence_band_eV": 0.97, "below_conduction_band_eV": 5.12}, {"charges": "+3/+2", "above_valence_band_eV": 1.77, "below_conduction_band_eV": 4.32}, {"charges": "+2/0", "above_valence_band_eV": 3.57, "below_conduction_band_eV": 2.51}, {"charges": "0/-2", "above_valence_band_eV": 4.62, "below_conduction_band_eV": 1.46}], "formation_energy_with_fermi_level_at_valence_band_top_eV": {"+5": -4.09, "+4": -3.53, "+3": -2.56, "+2": -0.8, "+1": 2.8, "0": 6.35, "-1": 11.13, "-2": 15.6}, "formation_energy_with_fermi_level_in_mid_gap_eV": 5.29, "growth_for_these_energies": {"favours_the_defect": "most", "chemical_potentials_from_elements_at_0_K_eV": {"Ru": 0.0}, "in_equilibrium_with": ["elemental Ru"]}, "unpaired_electrons": {"+5": 3, "+4": 2, "+3": 1, "+2": 0, "0": 0, "-2": 0}}, "bader_charges": {"method": "Bader's partition of r²SCAN's density in our DFT code, on VASP's structures and spins, in units of e. They are usually much smaller than formal charges.", "by_the_cell's_charge": {"+5": {"guest": 1.98, "nearest_neighbours": [{"element": "O", "count": 6, "mean_charge": -1.18, "in_the_perfect_crystal": -1.37}]}, "+4": {"guest": 1.71, "nearest_neighbours": [{"element": "O", "count": 6, "mean_charge": -1.22, "in_the_perfect_crystal": -1.37}]}, "+3": {"guest": 1.37, "nearest_neighbours": [{"element": "O", "count": 6, "mean_charge": -1.26, "in_the_perfect_crystal": -1.37}]}, "+2": {"guest": 1.02, "nearest_neighbours": [{"element": "O", "count": 6, "mean_charge": -1.29, "in_the_perfect_crystal": -1.37}]}, "0": {"guest": 0.31, "nearest_neighbours": [{"element": "O", "count": 5, "mean_charge": -1.31, "in_the_perfect_crystal": -1.37}]}, "−2": {"guest": -0.41, "nearest_neighbours": [{"element": "Hf", "count": 1, "mean_charge": 2.28, "in_the_perfect_crystal": 2.74}, {"element": "O", "count": 3, "mean_charge": -1.29, "in_the_perfect_crystal": -1.37}]}}}, "second_code": {"method": "Our DFT code repeated the stable states in r²SCAN as single points on VASP's structures and spins, with its own PAW files and its own energies of the elements. It then searched each for a lower electronic state, with the spin free and the atoms held. The structures, the band edges, any change in a larger supercell and any hydrogen-like estimate are taken from the first calculation, so those aren't checked.", "levels_above_valence_band": {"(+5/+4)": {"VASP_eV": 0.56, "dft_eV": 0.62, "difference_as_percent_of_the_gap": 1.1}, "(+4/+3)": {"VASP_eV": 0.97, "dft_eV": 0.97, "difference_as_percent_of_the_gap": 0.0}, "(+3/+2)": {"VASP_eV": 1.77, "dft_eV": 1.83, "difference_as_percent_of_the_gap": 1.0}, "(+2/0)": {"VASP_eV": 3.57, "dft_eV": 3.51, "difference_as_percent_of_the_gap": -1.1}, "(0/−2)": {"VASP_eV": 4.62, "dft_eV": 4.66, "difference_as_percent_of_the_gap": 0.6}}, "formation_energy_from_the_elements_in_mid_gap": {"VASP_eV": 5.13, "dft_eV": 5.29, "difference_as_percent": 3.0}, "search_by_charge": {"+5": "It found no state more than 0.05 eV lower.", "+4": "It found no state more than 0.05 eV lower.", "+3": "It found no state more than 0.05 eV lower.", "+2": "It found no state more than 0.05 eV lower.", "0": "It found no state more than 0.05 eV lower.", "−2": "It found no state more than 0.05 eV lower."}}, "g0w0": {"method": "Our DFT code ran G₀W₀ from r²SCAN, without spin–orbit coupling, on the host's own cell, with a k-mesh of 3×3×3, and on the defect's closed shells, with the supercell's 96 sites and one k-point. A closed shell's quasiparticle gives the level with the atoms held, and our own code corrects that for the cell's size, taking its charge as a point. VASP's energy of the relaxation that follows is added where an electron leaves, and subtracted where one arrives. A level that takes several electrons at once is the mean of its steps. These levels weren't converged in the cell's size or checked against measurements, and a d or f level can depend strongly on the functional from which G₀W₀ starts.", "host's_gap_eV": 6.45, "levels": {"(+3/+2)": {"r²SCAN's_level_as_percent_of_HSE06's_gap": 29, "G₀W₀'s_level_above_its_valence_band_eV": 1.86, "as_percent_of_its_gap": 29, "steps": [{"from_charge": 2, "to_charge": 3, "G₀W₀'s_level_with_the_atoms_held_eV": 1.09, "r²SCAN's_relaxation_energy_eV": 0.88, "change_in_a_larger_supercell_eV": -0.11}]}, "(+2/0)": {"r²SCAN's_level_as_percent_of_HSE06's_gap": 59, "G₀W₀'s_level_above_its_valence_band_eV": 3.73, "as_percent_of_its_gap": 58, "steps": [{"from_charge": 2, "to_charge": 1, "G₀W₀'s_level_with_the_atoms_held_eV": 5.37, "r²SCAN's_relaxation_energy_eV": 1.4, "change_in_a_larger_supercell_eV": -0.19}, {"from_charge": 0, "to_charge": 1, "G₀W₀'s_level_with_the_atoms_held_eV": 2.62, "r²SCAN's_relaxation_energy_eV": 1.1, "change_in_a_larger_supercell_eV": -0.04}]}, "(0/−2)": {"r²SCAN's_level_as_percent_of_HSE06's_gap": 76, "G₀W₀'s_level_above_its_valence_band_eV": 4.85, "as_percent_of_its_gap": 75, "steps": [{"from_charge": 0, "to_charge": -1, "G₀W₀'s_level_with_the_atoms_held_eV": 5.98, "r²SCAN's_relaxation_energy_eV": 0.93, "change_in_a_larger_supercell_eV": 0.01}, {"from_charge": -2, "to_charge": -1, "G₀W₀'s_level_with_the_atoms_held_eV": 3.38, "r²SCAN's_relaxation_energy_eV": 1.46, "change_in_a_larger_supercell_eV": -0.21}]}}}}, "HSE06": {"method": {"name": "HSE06 supercell at one k-point, with the atoms relaxed from where r²SCAN left them after a search in PBEsol, and corrected for its size, with r²SCAN's changes of energy in a larger supercell of 192 atoms", "program": "Our DFT code, after the semilocal runs in VASP 6.6.1, with our own scripts for the search, the relaxations and the size correction", "known_error": "As it's run here, against 9 measured levels of interstitials (all in Si or Ge), this method was 0.13 eV off on average, or 12% of the gap (28% at worst), where guessing mid-gap is 26% off. Any that it didn't find in the gap (2) count as at its edge. That missed our pass mark, since it lacked over a fifth of the levels. It gave no value for 1 more. As it's run here, against 33 measured levels of 4d and 5d metals on a site (21 in Si or Ge), this method was 0.12 eV off on average, or 10% of the gap (32% at worst), and mostly too high, where guessing mid-gap is 26% off. Any that it didn't find in the gap (6) count as at its edge. That passed our mark. The tests of the method as it's run here weren't blind: the calculation, and our rules for which values count, were refined after results on those cases had been seen, though nothing was fitted to them."}, "values": {"host_band_gap_eV": 6.09, "stable_charges": [5, 4, 3, 2, 1, 0, -2], "further_charges_may_be_stable": true, "transition_levels": [{"charges": "+5/+4", "above_valence_band_eV": 0.42, "below_conduction_band_eV": 5.67}, {"charges": "+4/+3", "above_valence_band_eV": 0.81, "below_conduction_band_eV": 5.29}, {"charges": "+3/+2", "above_valence_band_eV": 1.76, "below_conduction_band_eV": 4.33}, {"charges": "+2/+1", "above_valence_band_eV": 3.65, "below_conduction_band_eV": 2.44}, {"charges": "+1/0", "above_valence_band_eV": 3.65, "below_conduction_band_eV": 2.44}, {"charges": "0/-2", "above_valence_band_eV": 4.86, "below_conduction_band_eV": 1.23}], "capture_of_a_carrier": {"charge_before": 1, "captures": "hole", "zero_phonon_line_eV": 3.65, "relaxation_energy_eV": 1.84, "mean_phonon_energy_meV": 49, "huang_rhys_factor": 37.4, "classical_barrier_to_nonradiative_capture_eV": 0.45, "emission_peak_if_radiative_eV": 1.81, "emission_width_at_300_K_eV": 0.82}}}, "DD-RSH-CAM": {"method": {"name": "DD-RSH-CAM supercell at one k-point, with the atoms relaxed from where r²SCAN left them after a search in PBEsol, and corrected for its size, with r²SCAN's changes of energy in a larger supercell of 192 atoms", "program": "Our DFT code, after the semilocal runs in VASP 6.6.1, with our own scripts for the search, the relaxations and the size correction", "known_error": "As it's run here, against 9 measured levels of interstitials (all in Si or Ge), this method was 0.23 eV off on average, or 20% of the gap (54% at worst), and mostly too high, where guessing mid-gap is 26% off. Any that it didn't find in the gap (2) count as at its edge. That missed our pass mark, since it lacked over a fifth of the levels. It gave no value for 1 more. As it's run here, against 31 measured levels of 4d and 5d metals on a site (21 in Si or Ge), this method was 0.17 eV off on average, or 13% of the gap (32% at worst), and mostly too high, where guessing mid-gap is 25% off. Any that it didn't find in the gap (6) count as at its edge. That passed our mark. It gave no value for 2 more. The tests of the method as it's run here weren't blind: the calculation, and our rules for which values count, were refined after results on those cases had been seen, though nothing was fitted to them."}, "values": {"host_band_gap_eV": 7.12, "stable_charges": [5, 4, 3, 2, 1, 0, -2], "further_charges_may_be_stable": true, "transition_levels": [{"charges": "+5/+4", "above_valence_band_eV": 1.0, "below_conduction_band_eV": 6.13}, {"charges": "+4/+3", "above_valence_band_eV": 1.43, "below_conduction_band_eV": 5.69}, {"charges": "+3/+2", "above_valence_band_eV": 2.4, "below_conduction_band_eV": 4.73}, {"charges": "+2/+1", "above_valence_band_eV": 4.41, "below_conduction_band_eV": 2.72}, {"charges": "+1/0", "above_valence_band_eV": 4.52, "below_conduction_band_eV": 2.61}, {"charges": "0/-2", "above_valence_band_eV": 5.59, "below_conduction_band_eV": 1.53}], "capture_of_a_carrier": {"charge_before": 1, "captures": "hole", "zero_phonon_line_eV": 4.41, "relaxation_energy_eV": 1.98, "mean_phonon_energy_meV": 50, "huang_rhys_factor": 39.4, "classical_barrier_to_nonradiative_capture_eV": 0.75, "emission_peak_if_radiative_eV": 2.43, "emission_width_at_300_K_eV": 0.86}}}}, "formation_energy_from_the_elements_in_mid_gap": {"about": "The guest comes from its element at 0 K, and any atom that it replaces returns to its own, so no compound limits their chemical potentials. The Fermi level is in the middle of HSE06's gap, and each method has its own lowest charge there. The elements have r²SCAN's structures and magnetic orders in each method, but for weak moments and moves worth under 0.05 eV, and any change that r²SCAN found in a larger supercell is added in each. Unless it's noted otherwise, the r²SCAN and rev-vdW-DF2 values are VASP's, shifted by our DFT code's difference from it on single points in r²SCAN. The HSE06 value comes from the same code and supercells as its levels, with no dispersion forces. The rev-vdW-DF2 value comes from single points in VASP on r²SCAN's structures and spins, at each charge within 0.5 eV of the lowest in r²SCAN. HSE06's and rev-vdW-DF2's formation energies haven't been checked against measurements. HSE06's value rests on elemental Ru, and a hybrid is poorly suited to a metal with partly filled d bands.", "r²SCAN": {"program": "VASP, shifted towards our DFT code", "charge": 2, "energy_eV": 5.29}, "HSE06": {"program": "our DFT code", "charge": 2, "energy_eV": 4.65, "by_charge_with_fermi_level_at_valence_band_top_eV": {"+5": -4.43, "+4": -4.01, "+3": -3.2, "+2": -1.44, "+1": 2.21, "0": 5.86, "−2": 15.59}}, "rev-vdW-DF2": {"program": "VASP, shifted towards our DFT code", "charge": 2, "energy_eV": 5.66}, "agreement": {"on_the_sign": "they agree", "spread_eV": 1.01, "spread_as_percent_of_the_mean_size": 19}}, "explaining_quantities": {"about": "These are for the first supercell, and the charges that came out stable, except those whose energy is only an estimate. Each functional relaxes from the last one's structure, and stops once it's predicted to gain under 8 meV more (16 in r²SCAN, after its first step), so distances may be a few hundredths of an Å off its own minimum, or still the last one's. One k-point can split bonds that should be equal, by as much as 6% for a soft centre in a narrow gap, and so a splitting of that size doesn't show a real distortion. A guest's move off its site may be false too. Orbitals are Kohn–Sham ones at the supercell's one k-point, which misses the band edges, and count from that functional's own valence-band top with no correction for the cell's charge, so they aren't transition levels. The nearest atoms needn't all be bonded.", "host_band_edges_on_r²SCAN's_structure_with_the_mean_potentials_aligned": {"r²SCAN": {"valence_band_top_eV": 0.0, "conduction_band_bottom_eV": 4.9}, "HSE06": {"valence_band_top_eV": -0.73, "conduction_band_bottom_eV": 5.36}}, "host_static_permittivity_in_r²SCAN_principal_values": [19.2, 22.0, 23.7], "r²SCAN": {"moments_and_shares": "within VASP's atomic spheres", "by_charge": {"+5": {"nearest_atoms_Å": {"O": [1.91, 1.92, 1.92, 1.95, 1.95, 1.96]}, "largest_move_of_a_host_atom_Å": 0.87, "the_cell's_moment_μB": 3, "moment_on_the_guest_μB": 1.84, "highest_filled_orbital": {"eV": -0.09, "percent_on_the_guest": 3}, "lowest_empty_orbital": {"eV": 1.04, "percent_on_the_guest": 61}}, "+4": {"nearest_atoms_Å": {"O": [1.91, 1.96, 1.98, 1.98, 1.99, 2.02]}, "largest_move_of_a_host_atom_Å": 0.8, "the_cell's_moment_μB": 2, "moment_on_the_guest_μB": 1.38, "highest_filled_orbital": {"eV": 0.65, "percent_on_the_guest": 57}, "lowest_empty_orbital": {"eV": 1.46, "percent_on_the_guest": 67}}, "+3": {"nearest_atoms_Å": {"O": [1.96, 1.99, 2.01, 2.01, 2.07, 2.09]}, "largest_move_of_a_host_atom_Å": 0.58, "the_cell's_moment_μB": 1, "moment_on_the_guest_μB": 0.75, "highest_filled_orbital": {"eV": 0.67, "percent_on_the_guest": 64}, "lowest_empty_orbital": {"eV": 1.76, "percent_on_the_guest": 71}}, "+2": {"nearest_atoms_Å": {"O": [2.03, 2.03, 2.06, 2.07, 2.11, 2.12], "Hf": [2.52]}, "largest_move_of_a_host_atom_Å": 0.55, "the_cell's_moment_μB": 0, "highest_filled_orbital": {"eV": 1.33, "percent_on_the_guest": 71}, "lowest_empty_orbital": {"eV": 4.18, "percent_on_the_guest": 61}}, "0": {"nearest_atoms_Å": {"O": [2.03, 2.05, 2.08, 2.09, 2.27], "Hf": [2.48]}, "largest_move_of_a_host_atom_Å": 0.41, "the_cell's_moment_μB": 0, "highest_filled_orbital": {"eV": 2.32, "percent_on_the_guest": 55}, "lowest_empty_orbital": {"eV": 4.52, "percent_on_the_guest": 48}}, "-2": {"nearest_atoms_Å": {"O": [2.01, 2.14, 2.22], "Hf": [2.29]}, "largest_move_of_a_host_atom_Å": 0.93, "the_cell's_moment_μB": 0, "highest_filled_orbital": {"eV": 2.73, "percent_on_the_guest": 50}, "lowest_empty_orbital": {"eV": 4.89, "percent_on_the_guest": 3}}}}, "HSE06": {"moments_and_shares": "Hirshfeld's and Voronoi's, in our DFT code", "by_charge": {"+6": {"is_settled": false, "nearest_atoms_Å": {"O": [1.88, 1.89, 1.9, 1.91, 1.93, 1.95]}, "largest_move_of_a_host_atom_Å": 0.86, "the_cell's_moment_μB": 2, "moment_on_the_guest_μB": 1.85, "highest_filled_orbital": {"eV": -0.09, "percent_on_the_guest": 1}, "lowest_empty_orbital": {"eV": 1.86, "percent_on_the_guest": 0}}, "+5": {"nearest_atoms_Å": {"O": [1.89, 1.89, 1.9, 1.93, 1.94, 1.94]}, "largest_move_of_a_host_atom_Å": 0.89, "the_cell's_moment_μB": 3, "moment_on_the_guest_μB": 1.84, "highest_filled_orbital": {"eV": -0.08, "percent_on_the_guest": 0}, "lowest_empty_orbital": {"eV": 2.21, "percent_on_the_guest": 52}}, "+4": {"nearest_atoms_Å": {"O": [1.9, 1.94, 1.96, 1.97, 1.98, 2.0]}, "largest_move_of_a_host_atom_Å": 0.82, "the_cell's_moment_μB": 2, "moment_on_the_guest_μB": 1.35, "highest_filled_orbital": {"eV": 0.45, "percent_on_the_guest": 43}, "lowest_empty_orbital": {"eV": 2.65, "percent_on_the_guest": 57}}, "+3": {"nearest_atoms_Å": {"O": [1.94, 1.97, 1.99, 1.99, 2.05, 2.07]}, "largest_move_of_a_host_atom_Å": 0.6, "the_cell's_moment_μB": 1, "moment_on_the_guest_μB": 0.72, "highest_filled_orbital": {"eV": 0.68, "percent_on_the_guest": 47}, "lowest_empty_orbital": {"eV": 3.19, "percent_on_the_guest": 61}}, "+2": {"nearest_atoms_Å": {"O": [2.01, 2.01, 2.04, 2.05, 2.09, 2.1]}, "largest_move_of_a_host_atom_Å": 0.57, "the_cell's_moment_μB": 0, "highest_filled_orbital": {"eV": 1.35, "percent_on_the_guest": 59}, "lowest_empty_orbital": {"eV": 5.71, "percent_on_the_guest": 44}}, "+1": {"nearest_atoms_Å": {"O": [2.01, 2.03, 2.06, 2.1, 2.2], "Hf": [2.5]}, "largest_move_of_a_host_atom_Å": 0.33, "the_cell's_moment_μB": 1, "moment_on_the_guest_μB": 0.68, "highest_filled_orbital": {"eV": 2.29, "percent_on_the_guest": 54}, "lowest_empty_orbital": {"eV": 4.99, "percent_on_the_guest": 46}}, "0": {"nearest_atoms_Å": {"O": [2.02, 2.03, 2.06, 2.08, 2.26], "Hf": [2.48]}, "largest_move_of_a_host_atom_Å": 0.4, "the_cell's_moment_μB": 0, "highest_filled_orbital": {"eV": 2.72, "percent_on_the_guest": 48}, "lowest_empty_orbital": {"eV": 5.93, "percent_on_the_guest": 23}}, "-2": {"nearest_atoms_Å": {"O": [2.0, 2.12, 2.18], "Hf": [2.29]}, "largest_move_of_a_host_atom_Å": 0.91, "the_cell's_moment_μB": 0, "highest_filled_orbital": {"eV": 3.21, "percent_on_the_guest": 41}, "lowest_empty_orbital": {"eV": 6.05, "percent_on_the_guest": 2}}}}, "DD-RSH-CAM": {"moments_and_shares": "Hirshfeld's and Voronoi's, in our DFT code", "by_charge": {"+6": {"is_settled": false, "nearest_atoms_Å": {"O": [1.87, 1.88, 1.89, 1.9, 1.92, 1.94]}, "largest_move_of_a_host_atom_Å": 0.85, "the_cell's_moment_μB": 2, "moment_on_the_guest_μB": 1.97, "highest_filled_orbital": {"eV": -0.1, "percent_on_the_guest": 0}, "lowest_empty_orbital": {"eV": 3.49, "percent_on_the_guest": 54}}, "+5": {"nearest_atoms_Å": {"O": [1.88, 1.88, 1.88, 1.91, 1.92, 1.93]}, "largest_move_of_a_host_atom_Å": 0.88, "the_cell's_moment_μB": 3, "moment_on_the_guest_μB": 1.97, "highest_filled_orbital": {"eV": -0.09, "percent_on_the_guest": 0}, "lowest_empty_orbital": {"eV": 3.43, "percent_on_the_guest": 54}}, "+4": {"nearest_atoms_Å": {"O": [1.89, 1.93, 1.95, 1.95, 1.98, 1.99]}, "largest_move_of_a_host_atom_Å": 0.82, "the_cell's_moment_μB": 2, "moment_on_the_guest_μB": 1.44, "highest_filled_orbital": {"eV": 0.39, "percent_on_the_guest": 42}, "lowest_empty_orbital": {"eV": 3.87, "percent_on_the_guest": 57}}, "+3": {"nearest_atoms_Å": {"O": [1.94, 1.97, 1.98, 1.99, 2.04, 2.06]}, "largest_move_of_a_host_atom_Å": 0.61, "the_cell's_moment_μB": 1, "moment_on_the_guest_μB": 0.76, "highest_filled_orbital": {"eV": 0.68, "percent_on_the_guest": 48}, "lowest_empty_orbital": {"eV": 4.45, "percent_on_the_guest": 61}}, "+2": {"nearest_atoms_Å": {"O": [2.01, 2.01, 2.04, 2.05, 2.08, 2.09]}, "largest_move_of_a_host_atom_Å": 0.57, "the_cell's_moment_μB": 0, "highest_filled_orbital": {"eV": 1.32, "percent_on_the_guest": 59}, "lowest_empty_orbital": {"eV": 6.96, "percent_on_the_guest": 33}}, "+1": {"nearest_atoms_Å": {"O": [2.0, 2.03, 2.06, 2.1, 2.22], "Hf": [2.5]}, "largest_move_of_a_host_atom_Å": 0.3, "the_cell's_moment_μB": 1, "moment_on_the_guest_μB": 0.72, "highest_filled_orbital": {"eV": 2.35, "percent_on_the_guest": 55}, "lowest_empty_orbital": {"eV": 6.31, "percent_on_the_guest": 40}}, "0": {"nearest_atoms_Å": {"O": [2.01, 2.02, 2.05, 2.08, 2.27], "Hf": [2.48]}, "largest_move_of_a_host_atom_Å": 0.37, "the_cell's_moment_μB": 0, "highest_filled_orbital": {"eV": 3.04, "percent_on_the_guest": 50}, "lowest_empty_orbital": {"eV": 7.03, "percent_on_the_guest": 14}}, "-2": {"nearest_atoms_Å": {"O": [1.99, 2.11, 2.18], "Hf": [2.3]}, "largest_move_of_a_host_atom_Å": 0.89, "the_cell's_moment_μB": 0, "highest_filled_orbital": {"eV": 3.62, "percent_on_the_guest": 41}, "lowest_empty_orbital": {"eV": 7.06, "percent_on_the_guest": 2}}}}}, "structure": {"host": {"relaxed_in": "r²SCAN", "relaxed_by": "our DFT code", "cell": {"a": 5.246, "b": 5.03, "c": 5.059}, "sites": [["Hf", "4a", 0.0325, 0.2329, 0], ["O", "4a", 0.1329, 0.4299, 0.3604], ["O", "4a", 0.2322, 0.9611, 0.75]], "starting_structure": "a calculated one from the Materials Project"}, "defect_in_r²SCAN": {"supercell_vectors_Å": [[10.492, 0.0, 0.0], [5.246, -10.06, 0.0], [5.246, 0.0, -10.118]], "the_16_nearest_atoms_from_the_guest_by_charge_Å": {"+5": [["O", 0.13, -1.24, -1.45], ["O", 1.17, -1.2, 0.93], ["O", 1.19, 1.27, -0.82], ["O", -1.38, -1.04, 0.89], ["O", -1.43, 0.92, -0.95], ["O", -0.11, 1.37, 1.4], ["Hf", 2.74, -0.11, 0.03], ["Hf", -0.77, 2.77, -0.18], ["Hf", -0.74, -2.8, -0.13], ["Hf", -1.05, 0.09, 2.76], ["Hf", -1.13, -0.21, -2.86], ["O", -2.33, -1.49, -1.45], ["Hf", -3.28, -0.14, -0.14], ["O", -2.7, 0.91, 1.68], ["O", 2.66, 0.96, 1.77], ["O", 3.03, -1.53, -1.41]], "+4": [["O", -0.2, -1.22, -1.46], ["O", 0.09, 1.37, 1.4], ["O", 1.42, 0.95, -1.0], ["O", 1.37, -1.1, 0.91], ["O", -1.18, -1.31, 0.92], ["O", -1.21, 1.39, -0.83], ["Hf", -2.62, -0.11, -0.02], ["Hf", 0.69, 2.76, -0.23], ["Hf", 0.63, -2.79, -0.13], ["Hf", 1.02, 0.05, 2.74], ["Hf", 1.09, -0.21, -2.87], ["O", 2.28, -1.48, -1.47], ["Hf", 3.23, -0.16, -0.15], ["O", 2.67, 0.88, 1.67], ["O", -2.66, 0.93, 1.74], ["O", -3.06, -1.54, -1.44]], "+3": [["O", -1.36, 0.92, -1.06], ["O", 1.18, -1.34, 0.87], ["O", 0.0, 1.4, 1.44], ["O", 0.36, -1.24, -1.55], ["O", 1.24, 1.41, -0.88], ["O", -1.43, -1.26, 0.87], ["Hf", 2.57, -0.17, -0.17], ["Hf", -0.96, -0.09, 2.55], ["Hf", -0.53, 2.72, -0.3], ["Hf", -0.49, -2.75, -0.26], ["O", -2.16, -1.52, -1.54], ["Hf", -0.93, -0.24, -2.92], ["O", -2.6, 0.83, 1.58], ["Hf", -3.15, -0.2, -0.24], ["O", 2.75, 0.86, 1.6], ["O", 0.47, -1.24, 3.48]], "+2": [["O", -1.16, -1.4, 0.9], ["O", 1.41, 0.97, -1.1], ["O", -0.36, -1.31, -1.55], ["O", -1.26, 1.39, -0.88], ["O", -0.03, 1.46, 1.52], ["O", 1.44, -1.27, 0.9], ["Hf", -2.51, -0.18, -0.12], ["Hf", 0.92, -0.08, 2.53], ["Hf", 0.53, 2.65, -0.24], ["Hf", 0.45, -2.74, -0.2], ["Hf", 0.91, -0.24, -2.85], ["O", 2.17, -1.51, -1.51], ["Hf", 3.13, -0.19, -0.21], ["O", 2.58, 0.84, 1.61], ["O", -2.76, 0.85, 1.64], ["O", -0.51, -1.22, 3.51]], "0": [["O", 0.99, -1.41, 1.07], ["O", -1.38, 0.94, -1.18], ["O", 0.53, -1.34, -1.5], ["O", 0.07, 1.34, 1.61], ["O", 1.48, 1.47, -0.89], ["Hf", 2.46, -0.29, -0.12], ["Hf", -0.43, 2.55, -0.21], ["Hf", -0.86, -0.41, 2.41], ["Hf", -0.46, -2.68, -0.11], ["Hf", -0.8, -0.33, -2.81], ["O", -1.91, -1.92, 1.21], ["Hf", -2.96, -0.34, -0.11], ["O", -2.02, -1.64, -1.46], ["O", -2.54, 0.64, 1.69], ["O", 2.8, 0.68, 1.67], ["O", 0.17, 1.33, -3.46]], "-2": [["O", -0.24, 1.54, -1.27], ["O", 0.34, -1.53, 1.46], ["O", 0.23, -1.75, -1.34], ["Hf", 2.21, 0.32, 0.51], ["Hf", -0.7, -0.04, -2.5], ["Hf", -1.09, -2.41, 0.14], ["O", -2.21, -0.94, -1.16], ["Hf", -0.63, 0.0, 2.64], ["Hf", -1.02, 2.54, 0.29], ["O", 1.28, 0.84, 2.45], ["O", -2.33, -1.07, 1.42], ["O", 2.5, 1.89, -0.59], ["O", -1.57, 1.75, 2.2], ["O", -2.84, 1.68, -0.48], ["O", 3.14, -0.97, -1.05], ["O", 1.05, 0.97, -3.28]]}}}, "notes": {"on all the methods": ["Charges from +6 to −2 were calculated, in a supercell of 96 atoms whose images lie 10.5 Å apart. There, at one mean-value k-point, away from Γ, VASP relaxed 161 defect structures with PBEsol, and then, with r²SCAN, the best at each charge that the defect held. A relaxation stops, often at its first step in the second functional, once it is predicted to gain under 4 meV more in the first or 8 meV in the second (16 after its first step), and that gain is counted. One that runs out of steps may have up to 50 meV left. The size correction (after Kumagai and Oba) uses a static permittivity of 19 to 24 by axis. Of the structures in PBEsol, 96 began from random places, at charges of +5, +4, +3, +2, +1, 0, −1 and −2. Where PBEsol left other forms near the best there, the lowest few were relaxed in r²SCAN too. Last, ten in PBEsol began from the best structure of a nearby charge. That stage, with its finds carried to nearby charges, lowered the first supercell's own state by 0.27 eV at +4. Since the first supercell's size can decide between close structures, two more of them, at charges of +4 and −2, were relaxed in r²SCAN in a larger one too. So was one that came of relaxing a winner's structure at a nearby charge in the first supercell, at a charge of −1. For the charge −2 such a structure lies 0.14 eV (2% of HSE06's gap) below the earlier choice there, and 0.06 eV above it in the first supercell. It takes that one's place in both cells. A structure that was replaced didn't go on to the hybrids, in which it could be the lower.", "Only its likeliest places and some random ones were calculated, so a lower one may have been missed.", "A guest that takes a host atom's site, and leaves that atom between the others, can count as this defect too, but the search often misses such forms. The values aren't compared with those of the two as separate defects, which may cost less.", "Only the nearest neighbours are listed, so longer bonds may be left out.", "Every value leaves out spin–orbit coupling, which in r²SCAN narrows the host's gap by 0.05 eV (1%).", "The host was relaxed with its symmetry kept. On a coarser k-mesh that both codes took, VASP's gap with the supercell's PAW files differs from our DFT code's in HSE06 by −0.092 eV (−1.5%), and in DD-RSH-CAM by −0.169 eV (−2.4%). The conduction-band bottom is set by our DFT code's gap, so depths below it from VASP's cells would change by as much against VASP's own.", "DD-RSH-CAM's share of exact exchange comes from the electronic permittivity in r²SCAN, and wasn't made self-consistent. Fitted to the screening in the random-phase approximation on r²SCAN's bands, its inverse range is 1.53 Å⁻¹.", "The search can still miss a lower structure. In 91 settled defects of a random sample, twelve further random starting structures at each charge that they held lowered the least energy at some Fermi level by over 0.1 eV in 11, in r²SCAN's first supercell. The median of those falls was 0.4 eV (17% of the gap), and the largest 1.9 eV. Counting unstable charges too, 27 of 424 states fell by over 0.1 eV. This record's values include no such further random structures.", "At a charge of +4, the stage with random starts replaced the search's earlier state, for a gain of under 0.5 eV. That earlier state may not have gone on to any larger supercell or hybrid, where it could be the lower. ", "To scale any error here, 0.1 eV is 1.6% of this crystal's gap in HSE06. The tests and other runs of ours that the methods' notes cite mostly used earlier builds of the programs."], "on r²SCAN": ["Aligned by the mean electrostatic potential, HSE06's valence-band top lies 0.73 eV below r²SCAN's, and its conduction-band bottom 0.46 eV above r²SCAN's, whose gap is 4.90 eV with the supercell's settings. Unless it is said below, a deep level stays put while those edges move, so its depth changes by that edge's shift.", "With r²SCAN, VASP also relaxed the states that are stable or nearly so in a larger supercell, of 192 atoms whose images lie 14.3 Å apart, and corrected them likewise. That changed their energies by +0.70 eV at +6, +0.95 eV at +5, +0.66 eV at +4, +0.28 eV at +3, +0.17 eV at +2, −0.02 eV at +1, −0.06 eV at 0, −0.04 eV at −1 and −0.26 eV at −2. The results include those changes, while the structures and the relaxation that follows a capture are the first cell's. Any other charge takes the change of the nearest one that was repeated, or of that one's earlier structure where the larger cell chose another. Counting from the valence-band top, and with the structures that the larger cell chose, the first cell alone gave (+5/+4) at 0.84 eV; (+4/+3) at 1.35 eV; (+3/+2) at 1.87 eV; (+2/0) at 3.68 eV; (0/−2) at 4.72 eV. A still larger cell might move (+5/+4), (+4/+3), (+3/+2), (+2/0) and the formation energy by up to as much again, either way.", "The level (+2/0) takes more than one electron at once, but there the charge +1 lies 0.02 eV higher, so near that a negative U isn't shown. The level (0/−2) takes more than one electron at once (negative U), and there the charge −1 lies 0.16 eV higher.", "At a charge of +2, it has 6 O at 2.03 to 2.12 Å. At a charge of +3, with one unpaired electron and 73% of the atoms' spin on one Ru, it has 6 O at 1.96 to 2.09 Å. At a charge of +4, with two unpaired electrons and 71% of the atoms' spin on one Ru, it has 6 O at 1.91 to 2.02 Å, and 4 O atoms have moved 0.6 to 0.8 Å off their sites. At a charge of 0, it has 5 O at 2.03 to 2.27 Å. At a charge of +5, with three unpaired electrons and 65% of the atoms' spin on one Ru, it has 6 O at 1.91 to 1.96 Å, and 3 O atoms have moved 0.7 to 0.9 Å off their sites.", "Of that relaxation, 0.32 eV is the correction for the cell's size, mostly for the ions' polarisation beyond it. The motion and its forces are only those within the cell. By the forces that set off that motion, the phonons' mean energy is 56 meV, and so the Huang–Rhys factor is 20. That makes the band 0.58 eV wide at half its height in the cold, and 0.65 eV at 300 K. The two states' parabolas cross 1.4 eV up, which is the classical barrier to capture without light. Any error in HSE06's gap passes into these energies. That isn't among the levels above, since the state at a charge of +1 misses being stable by 0.02 eV where it comes nearest. In that state, with one unpaired electron and 68% of the atoms' spin on one Ru, it has 5 O at 2.02 to 2.20 Å. Stiff modes rule the phonons' mean energy, so the Huang–Rhys factor is a lower bound. This isn't the light of a transition within Ru's own d or f shells, which wasn't calculated. The hole is taken from its band's edge, though by this method it first traps itself in this crystal, by 0.57 eV, which would lower the zero-phonon line by as much. In our tests of an earlier version of this method in GaN, emission peaks were 0.15 to 0.9 eV too low, or 4 to 26% of its gap.", "Where Ru has a partly filled d or f shell, its levels are less sure, since r²SCAN misplaces such a shell. At a charge of +5 the correction for the cell's size is 2.7 eV. It takes the charge as a point, and hasn't been tested here at so high a charge, so what rests on that state is less sure than usual.", "These numbers aren't settled, and are only for information. With the Fermi level at the valence-band top, the formation energy came out at −3.65 eV at a charge of +6.", "With the Fermi level less than 0.88 eV above the valence-band top its energy is below zero, so it would form until it had pushed the Fermi level back.", "The size correction reaches 2.7 eV in the first supercell, so the energy at a charge of +5 and +4 is less sure. The level (+5/+4) lies inside r²SCAN's own valence band, and would leave the gap if it moved with that edge to HSE06's. By this method, the last hole at a charge of +5 is bound hardly more deeply, if at all, than one that traps itself in the perfect crystal, which gains 0.57 eV with its self-interaction avoided. So it may belong or pass to the host, and that charge may not be stable. Its structure at a charge of −2 isn't described here, and may differ by bonds that are broken or made. HSE06 often makes so wide a gap too narrow, by a few tenths of an eV or, in the widest, by over 2 eV, so levels may lie further from one edge or both than is given, and one just inside the true gap may be missed. The edges' error also passes into the formation energies of charged states, and of those with a shallow or localised carrier.", "The chemical potentials rest on energies at 0 K in r²SCAN, by our DFT code, of the elements, the host and any competing phases, each relaxed within its symmetry and searched for lower magnetic states in small cells. Those phases were picked from lists of known and predicted crystals by earlier calculations and learned potentials' estimates, so one may have been missed. Unmeasured cells that seem to be only the host with a little of the guest weren't counted."], "on HSE06": ["Our DFT code then relaxed the perfect cell and nine of the defect's structures in HSE06, on the same lattice. The perfect cell's atoms moved by up to 0.01 Å, which gained 0.01 eV, and the defect's structures were given the same moves beforehand. The valence-band top and the gap of 6.09 eV are HSE06's by our DFT code for the crystal's own cell, whose atoms were relaxed likewise, but on a k-mesh and with its symmetry kept. That widened the gap by 0.01 eV.", "A charge of +6 isn't counted, since its last carriers may belong to the host, and stay near the defect only in so small a cell. But it may be a real state of the defect.", "At each structure's end our DFT code searched for a lower electronic state, with the net spin free. The atoms were held in that search, so it can miss a state that is lower only once they have moved. For the states that count it found none more than 0.03 eV lower.", "With r²SCAN, VASP also relaxed the states that are stable or nearly so in a larger supercell, of 192 atoms whose images lie 14.3 Å apart, and corrected them likewise. That changed their energies by +0.70 eV at +6, +0.95 eV at +5, +0.66 eV at +4, +0.28 eV at +3, +0.17 eV at +2, −0.02 eV at +1, −0.06 eV at 0, −0.04 eV at −1 and −0.26 eV at −2. HSE06 wasn't run in that cell, and its energies at those charges are given the same changes. A still larger cell might move a level by up to as much again, either way. Any other charge takes the change of the nearest one that was repeated, or of that one's earlier structure where the larger cell chose another.", "As the Fermi level rises through the gap, the defect's charge seems to go from +6 to +5, then +4, then +3, then +2, then +1, then 0, then −2. (+6/+5) isn't settled, and came out 0.19 eV above the valence-band top and 5.90 eV below the conduction-band bottom. (+5/+4) lies 0.42 eV above the valence-band top and 5.67 eV below the conduction-band bottom. (+4/+3) lies 0.81 eV above the valence-band top and 5.29 eV below the conduction-band bottom. (+3/+2) lies 1.76 eV above the valence-band top and 4.33 eV below the conduction-band bottom. (+2/+1) lies 3.65 eV above the valence-band top and 2.44 eV below the conduction-band bottom. (+1/0) lies 3.65 eV above the valence-band top and 2.44 eV below the conduction-band bottom. (0/−2) lies 4.86 eV above the valence-band top and 1.23 eV below the conduction-band bottom. It takes more than one electron at once (negative U), and there the charge −1 lies 0.10 eV higher.", "Counting from the valence-band top, the study from r²SCAN's energies, in HSE06's gap of 6.08 eV on r²SCAN's structure, has (+5/+4) at 0.56 eV; (+4/+3) at 0.97 eV; (+3/+2) at 1.77 eV; (+2/0) at 3.57 eV; (0/−2) at 4.62 eV.", "At a charge of +2, it has 6 O at 2.01 to 2.10 Å. At a charge of +3, with one unpaired electron and 71% of the atoms' spin on one Ru, it has 6 O at 1.94 to 2.07 Å. At a charge of +1, with one unpaired electron and 66% of the atoms' spin on one Ru, it has 5 O at 2.01 to 2.20 Å. At a charge of +4, with two unpaired electrons and 68% of the atoms' spin on one Ru, it has 6 O at 1.90 to 2.00 Å, and 3 O atoms have moved 0.6 to 0.8 Å off their sites. At a charge of 0, it has 5 O at 2.02 to 2.26 Å.", "The defect's own relaxation in HSE06 gained 0.47 eV at +6, 0.06 eV at +5, 0.05 eV at +4, 0.04 eV at +3, 0.03 eV at +2, 0.02 eV at +1, 0.03 eV at 0, 0.02 eV at −1 and 0.03 eV at −2.", "At a charge of +1 the defect can capture a hole from the valence-band top, which frees 3.65 eV. The atoms then move, by 5.0 amu^½ Å in mass-weighted distance, and give 1.84 eV to phonons, so the emission peaks at 1.81 eV. Of that relaxation, 0.40 eV is the correction for the cell's size, mostly for the ions' polarisation beyond it. The motion and its forces are only those within the cell. By the forces that set off that motion, the phonons' mean energy is 49 meV, and so the Huang–Rhys factor is 37. That makes the band 0.71 eV wide at half its height in the cold, and 0.82 eV at 300 K. The two states' parabolas cross 0.45 eV up, which is the classical barrier to capture without light. Any error in HSE06's gap passes into these energies. Stiff modes rule the phonons' mean energy, so the Huang–Rhys factor is a lower bound. This isn't the light of a transition within Ru's own d or f shells, which wasn't calculated. This hybrid's light, as it's calculated here, wasn't checked against measurement.", "Where Ru has a partly filled d or f shell, its levels are less sure, since its starting structures and spins come from semilocal functionals, and a hybrid too can misplace such a shell. That near the valence-band top, and at so high a charge, (+6/+5) may not lie in the gap at all, given the error of the correction for the cell's size. At a charge of +6 the correction for the cell's size is 2.4 eV. It takes the charge as a point, and hasn't been tested here at so high a charge, so what rests on that state is less sure than usual.", "The charge +1 is stable by only 0.01 eV, which is within this method's error, so it may not be stable at all. In the study in r²SCAN, the last hole at a charge of +5 is bound hardly more deeply, if at all, than one that traps itself in the perfect crystal, which gains 0.57 eV with its self-interaction avoided. So it may belong or pass to the host, and that charge may not be stable. HSE06 often makes so wide a gap too narrow, by a few tenths of an eV or, in the widest, by over 2 eV, so levels may lie further from one edge or both than is given, and one just inside the true gap may be missed.", "The search can miss holes that are trapped on separate anions, and the hybrid was given a further start for them only where its notes say so, on one choice of atoms. So a state with several holes may lie lower than any here, by some tenths of an eV or more, which would move or add levels on the valence band's side."], "on DD-RSH-CAM": ["Our DFT code then relaxed the perfect cell and nine of the defect's structures in DD-RSH-CAM, on the same lattice. The perfect cell's atoms moved by up to 0.01 Å, which gained 0.03 eV, and the defect's structures were given the same moves beforehand. The valence-band top and the gap of 7.12 eV are DD-RSH-CAM's by our DFT code for the crystal's own cell, whose atoms were relaxed likewise, but on a k-mesh and with its symmetry kept. That widened the gap by 0.03 eV. DD-RSH-CAM's share of exact exchange falls from 100% at short range to 21% at long range, which is the inverse of the crystal's electronic permittivity, and is half way between at 0.3 Å. Where a band edge is made of d levels whose shell isn't full, DD-RSH-CAM's gap can be far too wide: by 1 to 3 eV in the monoxides from MnO to NiO (Liu et al., 2020, J. Phys.: Condens. Matter 32, 015502). In our tests it is 0.7 eV too wide in TiO₂, whose shell is empty, and in LiCoO₂, whose cobalt has no moment, it is 6.5 eV where HSE06 gives 4.2.", "A charge of +6 isn't counted, since its last carriers may belong to the host, and stay near the defect only in so small a cell. But it may be a real state of the defect.", "At each structure's end our DFT code searched for a lower electronic state, with the net spin free. The atoms were held in that search, so it can miss a state that is lower only once they have moved. For the states that count it found none more than 0.03 eV lower.", "With r²SCAN, VASP also relaxed the states that are stable or nearly so in a larger supercell, of 192 atoms whose images lie 14.3 Å apart, and corrected them likewise. That changed their energies by +0.70 eV at +6, +0.95 eV at +5, +0.66 eV at +4, +0.28 eV at +3, +0.17 eV at +2, −0.02 eV at +1, −0.06 eV at 0, −0.04 eV at −1 and −0.26 eV at −2. DD-RSH-CAM wasn't run in that cell, and its energies at those charges are given the same changes. A still larger cell might move a level by up to as much again, either way. Any other charge takes the change of the nearest one that was repeated, or of that one's earlier structure where the larger cell chose another.", "As the Fermi level rises through the gap, the defect's charge seems to go from +6 to +5, then +4, then +3, then +2, then +1, then 0, then −2. (+6/+5) isn't settled, and came out 0.99 eV above the valence-band top and 6.13 eV below the conduction-band bottom. (+5/+4) lies 1.00 eV above the valence-band top and 6.13 eV below the conduction-band bottom. (+4/+3) lies 1.43 eV above the valence-band top and 5.69 eV below the conduction-band bottom. (+3/+2) lies 2.40 eV above the valence-band top and 4.73 eV below the conduction-band bottom. (+2/+1) lies 4.41 eV above the valence-band top and 2.72 eV below the conduction-band bottom. (+1/0) lies 4.52 eV above the valence-band top and 2.61 eV below the conduction-band bottom. (0/−2) lies 5.59 eV above the valence-band top and 1.53 eV below the conduction-band bottom. It takes more than one electron at once (negative U), and there the charge −1 lies 0.10 eV higher.", "Counting from the valence-band top, the study from r²SCAN's energies, in HSE06's gap of 6.1 eV, has (+5/+4) at 0.56 eV; (+4/+3) at 0.97 eV; (+3/+2) at 1.77 eV; (+2/0) at 3.57 eV; (0/−2) at 4.62 eV. That puts (+5/+4) 5.53 eV, (+4/+3) 5.12 eV, (+3/+2) 4.32 eV, (+2/0) 2.51 eV and (0/−2) 1.46 eV below HSE06's conduction-band bottom.", "At a charge of +2, it has 6 O at 2.01 to 2.09 Å. At a charge of +3, with one unpaired electron and 74% of the atoms' spin on one Ru, it has 6 O at 1.94 to 2.06 Å. At a charge of +1, with one unpaired electron and 69% of the atoms' spin on one Ru, it has 5 O at 2.00 to 2.22 Å. At a charge of +4, with two unpaired electrons and 72% of the atoms' spin on one Ru, it has 6 O at 1.89 to 1.99 Å, and 3 O atoms have moved 0.6 to 0.8 Å off their sites. At a charge of 0, it has 5 O at 2.01 to 2.27 Å.", "The defect's own relaxation in DD-RSH-CAM gained 0.78 eV at +6, 0.16 eV at +5, 0.10 eV at +4, 0.07 eV at +3, 0.05 eV at +2, 0.04 eV at +1, 0.04 eV at 0, 0.02 eV at −1 and 0.04 eV at −2.", "At a charge of +1 the defect can capture a hole from the valence-band top, which frees 4.41 eV. The atoms then move, by 5.0 amu^½ Å in mass-weighted distance, and give 1.98 eV to phonons, so the emission peaks at 2.43 eV. Of that relaxation, 0.40 eV is the correction for the cell's size, mostly for the ions' polarisation beyond it. The motion and its forces are only those within the cell. By the forces that set off that motion, the phonons' mean energy is 50 meV, and so the Huang–Rhys factor is 39. That makes the band 0.74 eV wide at half its height in the cold, and 0.86 eV at 300 K. The two states' parabolas cross 0.75 eV up, which is the classical barrier to capture without light. Any error in DD-RSH-CAM's gap passes into these energies. Stiff modes rule the phonons' mean energy, so the Huang–Rhys factor is a lower bound. This isn't the light of a transition within Ru's own d or f shells, which wasn't calculated. This hybrid's light, as it's calculated here, wasn't checked against measurement.", "Where Ru has a partly filled d or f shell, its levels are less sure, since its starting structures and spins come from semilocal functionals, and a hybrid too can misplace such a shell. At a charge of +6 the correction for the cell's size is 2.5 eV. It takes the charge as a point, and hasn't been tested here at so high a charge, so what rests on that state is less sure than usual.", "The charge +1 is stable by only 0.05 eV, which is within this method's error, so it may not be stable at all. In the study in r²SCAN, the last hole at a charge of +5 is bound hardly more deeply, if at all, than one that traps itself in the perfect crystal, which gains 0.57 eV with its self-interaction avoided. So it may belong or pass to the host, and that charge may not be stable.", "The search can miss holes that are trapped on separate anions, and the hybrid was given a further start for them only where its notes say so, on one choice of atoms. So a state with several holes may lie lower than any here, by some tenths of an eV or more, which would move or add levels on the valence band's side.", "No charge more positive than +6 was calculated, though it may reach one, so a level may be missing, and the formation energy too high."]}, "run_times": ["HSE06 single point, with a search for lower states, in our DFT code, 2 runs (96 to 97 atoms): 510 to 877 s each on 8 vCPUs (AMD EPYC).", "HSE06 relaxation, with a search for lower states, in our DFT code, 11 runs (96 to 97 atoms): 593 to 6,611 s each on 8 vCPUs (AMD EPYC, Intel Xeon).", "HSE06 band edges of the host in our DFT code (12 atoms): 23 s on 16 vCPUs (AMD EPYC).", "HSE06 relaxation of the host's own cell in our DFT code (12 atoms): 108 s on 8 vCPUs (Intel Xeon).", "HSE06 band edges of the host in our DFT code (12 atoms): 85 s on 8 vCPUs (Intel Xeon).", "DD-RSH-CAM single point, with a search for lower states, in our DFT code, 2 runs (96 to 97 atoms): 896 to 1,168 s each on 8 vCPUs (AMD EPYC, Intel Xeon).", "DD-RSH-CAM relaxation, with a search for lower states, in our DFT code, 11 runs (96 to 97 atoms): 1,048 to 7,154 s each on 8 vCPUs (AMD EPYC, Intel Xeon).", "DD-RSH-CAM band edges of the host in our DFT code (12 atoms): 36 s on 16 vCPUs (AMD EPYC).", "DD-RSH-CAM relaxation of the host's own cell in our DFT code (12 atoms): 129 s on 8 vCPUs (AMD EPYC).", "DD-RSH-CAM band edges of the host in our DFT code (12 atoms): 186 s on 8 vCPUs (Intel Xeon).", "HSE06 single point of a reference in our DFT code (2 atoms): 45 s on 8 vCPUs (AMD EPYC).", "r²SCAN single point, with a search for lower states, in our DFT code, 7 runs (96 to 97 atoms): 124 to 449 s each on 8 vCPUs (AMD EPYC, Intel Xeon).", "r²SCAN single point of a reference in our DFT code (2 atoms): 10 s on 8 vCPUs (AMD EPYC).", "G₀W₀ of the host in our DFT code (12 atoms): 14 s on 16 vCPUs (AMD EPYC).", "G₀W₀ of a doped supercell in our DFT code, 3 runs (97 atoms): 115 to 357 s each on 16 vCPUs (Intel Xeon)."]}